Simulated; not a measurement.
{"formula": "Ba3TiS5", "space_group": "I4/mcm", "property": "spin–orbit splittings at the band edges", "method": {"name": "r²SCAN with spin–orbit coupling", "program": "dft", "known_error": "In our tests on 11 semiconductors with no atom heavier than tellurium, r²SCAN's split-off energies were typically 5% under the measured ones (in Carrier and Wei, arXiv:cond-mat/0403409), while its gaps are usually too narrow, and its spin splittings have had only one test against measurement (Sakano et al., arXiv:1205.3005)."}, "notes": ["The bands, and so the gap, were made self-consistent with spin–orbit coupling, with no atom moved.", "The crystal has an inversion, which with time reversal keeps every level twofold, so no band's spins are split.", "Coordinates of k are in the reciprocal axes of the conventional cell.", "The remaining notes are on the crystal's structure and ground state.", "The gap in r²SCAN+rVV10 is typically 20 to 30% too narrow, by our tests."], "structure": {"cell": {"a": 8.421, "c": 13.867}, "sites": [["Ba", "4a", 0, 0, 0.25], ["Ba", "8h", 0.1612, 0.6612, 0], ["Ti", "4b", 0, 0.5, 0.25], ["S", "4c", 0, 0, 0], ["S", "16l", 0.1492, 0.6492, 0.3479]], "relaxed_in": "r²SCAN+rVV10", "starting_structure": "a measured one from the Crystallography Open Database"}, "values": {"r²SCAN_gap_without_the_coupling_eV": 1.68, "r²SCAN_gap_with_the_coupling_eV": 1.68, "valence_top_at": "zone-boundary point k = (0, 0, 1)", "conduction_bottom_at": "zone-boundary point k = (0, 0, 1)", "valence_spin_splitting_meV": 0, "valence_spin_splitting_coefficient_α_eV_Å": 0, "conduction_spin_splitting_meV": 0, "conduction_spin_splitting_coefficient_α_eV_Å": 0}, "ground_state": {"method": "r²SCAN+rVV10", "program": "dft", "energy_above_hull_meV_per_atom": 0, "magnetic_order": "none"}, "notes_on_the_results": {"notes": ["Without the coupling, the valence edge at the zone-boundary point k = (0, 0, 1) has three levels within 253 meV. With it, the second pair of levels there lies 235 meV lower than the first, and the third 270 meV lower. The closest fit to one threefold level has a split-off energy of 49 meV. That doesn't count as a value, since unrelated levels can fit so small an energy by chance.", "Without the coupling, the conduction edge isn't a threefold level that lies clear of the other bands, so it gets no split-off energy."]}, "run_times": {"this_property": ["r²SCAN single point, 2 runs (18 atoms): 5 s (3×3×3 k-mesh) and 17 s (75 k-points) on 4 vCPUs.", "r²SCAN single point with band energies (18 atoms, 3×3×3 k-mesh, bands at 38 k-points): 15 s on 16 vCPUs (AMD EPYC).", "r²SCAN single point with band energies (18 atoms, 3×3×3 k-mesh, bands at 17 k-points): 13 s on 4 vCPUs (AMD EPYC).", "r²SCAN+SOC single point with band energies (18 atoms, 3×3×3 k-mesh, with a search for the band edges): 6.2 min on 16 vCPUs (AMD EPYC).", "Together these used 1.8 vCPU-hours."]}}